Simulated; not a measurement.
{"formula": "Ba3NbP3O", "space_group": "Pnma", "property": "lattice thermal conductivity", "of": {"temperature_K": 600}, "method": {"name": "the phonons' Boltzmann equation with three-phonon, four-phonon and isotope scattering, and wave-like tunnelling between branches, on forces from r²SCAN+rVV10", "program": "The DFT code, phono3py 4.13 and FourPhonon 1.3, with our own scripts for the force constants", "known_error": "In our test of r²SCAN near 300 K on 7 crystals with such strongly damped phonons, it was typically a factor of 1.4 from the measured value, and mostly too low."}, "notes": ["The crystal is taken as perfectly ordered, and any mixing of its elements on one kind of site, as in a solid solution, would usually lower the conductivity, and greatly if their masses differ widely.", "The conductivity is a mean over directions, for the perfect lattice as it is at 0 K, whether or not that survives to this temperature.", "The force constants were fitted to the forces in 46 randomly displaced supercells, with Born charges found by perturbation theory with r²SCAN.", "The strongest bonds set the cubic forces' share, which says little of a loosely held atom.", "The carriers' medians are weighted by the heat that each mode carries, and that of the free path needn't be the product of the other two. These medians follow whichever modes still carry the heat, so more scattering can raise them.", "Branches are counted from the lowest at each wavevector.", "The phonons' mesh has 225 wavevectors, and a listed mode's share of the heat is that of all its equivalent wavevectors together. The modes nearest Γ also stand for the longer waves that the mesh misses, so their shares, and those of the lowest frequencies, depend on the mesh.", "Tunnelling between branches is in the conductivity, and is left out of the shares of the heat and of the medians.", "An element's sites are numbered in the order in which the structure lists them.", "Wavevectors q are in the reciprocal axes of the conventional cell.", "The remaining notes are on the crystal's structure and ground state.", "The gap in r²SCAN+rVV10 is typically 20 to 30% too narrow, by our tests."], "caution": "Some of these results are doubtful; see the notes after them.", "values": {"conductivity_W_per_m_K": 1.3, "conductivity_by_axis_W_per_m_K": {"a": 1.5, "b": 1.4, "c": 0.92}, "isotopically_pure_conductivity_W_per_m_K": 1.3, "conductivity_in_100_nm_grains_W_per_m_K": 0.94, "conductivity_by_axis_within_one_100_nm_grain_W_per_m_K": {"a": 1.1, "b": 1.1, "c": 0.61}, "frequency_below_which_heat_is_carried_in_100_nm_grains_cm-1": {"50%": 37, "90%": 91}, "percent_of_heat_by_the_lowest_three_branches_in_100_nm_grains": 55, "lattice_thermal_diffusivity_mm2_per_s": 0.95, "isochoric_heat_capacity_MJ_per_m3_K": 1.34, "heat_carriers": {"median_free_path_nm": 19, "median_speed_km_per_s": 2.0, "median_lifetime_ps": 8.6, "percent_of_heat_capacity_that_carries_half_the_heat": 0.69}, "frequency_below_which_heat_is_carried_cm-1": {"50%": 32, "90%": 77}, "percent_of_heat_by_frequency_cm-1": {"0 to 20": 27, "20 to 40": 40, "40 to 60": 18, "60 to 80": 6, "80 to 100": 3, "100 to 120": 1, "over 120": 5}, "percent_of_heat_by_branch": {"1": 27, "2": 24, "3": 14, "4": 9, "5": 4, "6": 2, "7 to 96": 19}, "modes_that_carry_the_most_heat": [{"branch": 2, "at": "q = (0, 0, 1/5)", "equivalent_wavevectors": 2, "frequency_cm-1": 11, "speed_km_per_s": 2.0, "lifetime_ps": 220, "percent_of_heat": 5.1}, {"branch": 2, "at": "q = (1/9, 0, 0)", "equivalent_wavevectors": 2, "frequency_cm-1": 11, "speed_km_per_s": 2.0, "lifetime_ps": 180, "percent_of_heat": 4.6}, {"branch": 1, "at": "q = (1/9, 1/5, 0)", "equivalent_wavevectors": 4, "frequency_cm-1": 15, "speed_km_per_s": 2.0, "lifetime_ps": 56, "percent_of_heat": 2.5}, {"branch": 1, "at": "q = (0, 1/5, 1/5)", "equivalent_wavevectors": 4, "frequency_cm-1": 15, "speed_km_per_s": 1.9, "lifetime_ps": 61, "percent_of_heat": 2.5}, {"branch": 2, "at": "q = (0, 1/5, 0)", "equivalent_wavevectors": 2, "frequency_cm-1": 11, "speed_km_per_s": 1.9, "lifetime_ps": 84, "percent_of_heat": 2.3}, {"branch": 1, "at": "q = (1/9, 0, 0)", "equivalent_wavevectors": 2, "frequency_cm-1": 10, "speed_km_per_s": 1.7, "lifetime_ps": 110, "percent_of_heat": 2.0}, {"branch": 4, "at": "q = (1/9, 0, 1/5)", "equivalent_wavevectors": 4, "frequency_cm-1": 30, "speed_km_per_s": 3.8, "lifetime_ps": 13, "percent_of_heat": 2.0}, {"branch": 1, "at": "q = (0, 0, 1/5)", "equivalent_wavevectors": 2, "frequency_cm-1": 8, "speed_km_per_s": 1.5, "lifetime_ps": 160, "percent_of_heat": 2.0}], "heat_capacity_weighted_anharmonic_linewidth_percent_of_frequency": 4.8, "cubic_forces_at_classical_thermal_displacements_percent_of_harmonic": 24, "four_phonon_percent_of_heat_carrying_phonons_scattering": 8, "tunnelling_percent_of_conductivity": 13}, "structure": {"cell": {"a": 6.634, "b": 10.927, "c": 13.254}, "sites": [["Ba", "4c", 0.2242, 0.25, 0.1287], ["Ba", "8d", 0.2464, 0.5449, 0.3675], ["Nb", "4c", 0.1654, 0.25, 0.5458], ["P", "4c", 0.2262, 0.25, 0.3689], ["P", "8d", 0.2369, 0.5578, 0.1161], ["O", "4c", 0.3827, 0.25, 0.9465]], "relaxed_in": "r²SCAN+rVV10", "starting_structure": "a guess, made by putting other elements into another crystal's structure, and relaxing or resizing it with learned potentials"}, "ground_state": {"method": "r²SCAN+rVV10", "program": "dft", "energy_above_hull_meV_per_atom": 0, "magnetic_order": "none"}, "notes_on_the_results": {"notes": ["The conductivity would be 9% higher without four-phonon scattering, and unchanged in the relaxation-time approximation.", "Our own correction for the longest sound waves, which phono3py's mesh samples poorly, gives 13% of the conductivity.", "The grains' walls are taken to scatter every phonon. The conductivity in grains includes 0.17 W/(m K) of tunnelling, which was calculated again with the walls' scattering added to the modes' widths. The values by axis within one grain include tunnelling.", "Tunnelling isn't calculated again for the mean values without four-phonon scattering and with one isotope of each element, but is held at 0.17 W/(m K).", "By the fitted force constants, the lowest optical mode at Γ is 21 cm⁻¹, moving the atoms mostly along b, with 65% of its kinetic energy on Ba (52% on Ba2 and 13% on Ba1), 19% on P (15% on P2) and 14% on Nb; and the lowest mode of the waves that double the cell, at q = (0, 0, 1/2), is 17 cm⁻¹, moving the atoms mostly along b, with 66% of its kinetic energy on Ba (47% on Ba2 and 19% on Ba1), 16% on P (11% on P2) and 15% on Nb. Under 40 cm⁻¹ the fit can be off by tens of cm⁻¹, and can hide a weak instability. A mode can be low because its atoms are heavy, so these shares needn't show which atom is held most loosely.", "At 600 K its phonons are strongly damped. Heat then also shifts their frequencies, which is left out, and can change the value by a third or more.", "A separate calculation of its harmonic spectrum, by frozen waves, found no imaginary mode at its own wavevectors."]}, "run_times": {"this_property": ["Drawing of randomly displaced supercells: 2 s on 4 vCPUs (AMD EPYC).", "r²SCAN+rVV10 single point, 50 runs: from 15 s (160 atoms, 1 k-point) to 2.0 min (160 atoms, 2×2×2 k-mesh) on 16 vCPUs, summing to 28 min.", "r²SCAN DFPT permittivity and Born charges with their ground state (32 atoms, 45 k-points, further k-points of its own for the field's response): 1.7 min on 16 vCPUs (Intel Xeon).", "phono3py and FourPhonon, phonon Boltzmann transport with three-phonon scattering and randomly sampled four-phonon processes, after a fit of force constants to given forces (32 atoms, 225 three-phonon q-points): 10 min on 16 vCPUs (AMD EPYC).", "Together these used 11 vCPU-hours."]}}